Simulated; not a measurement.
{"formula": "K2CdO2", "space_group": "Pbcn", "property": "refractive index and optical absorption", "method": {"name": "r²SCAN by independent particles, moved to HSE06's gap, without excitons, local fields, phonons or spin–orbit coupling", "program": "dft", "known_error": "In our tests on 54 crystals with direct gaps over 1.2 eV, it missed the refractive index measured below the gap by 3% on average, while Abbe numbers were about a quarter too high, and absorption near the edge was often only half the measured."}, "notes": ["The onsets share the error of HSE06's gap. In our tests on 31 oxides and halides of Zn, Cd, Ga, In, Ge, Sn or Sb, HSE06's gap was nearly always narrower than the measured one, by 0.55 eV on average.", "The remaining notes are on the crystal's structure and ground state.", "The gap of an oxide of Zn, Cd, In or tetravalent Sn in r²SCAN is often half the real one."], "caution": "The crystal's structure or ground state is in some doubt; see the notes after the results.", "structure": {"cell": {"a": 9.974, "b": 6.173, "c": 6.196}, "sites": [["K", "8d", 0.1554, 0.102, 0.1087], ["Cd", "4c", 0, 0.5388, 0.25], ["O", "8d", 0.0992, 0.3003, 0.4794]], "relaxed_in": "r²SCAN", "starting_structure": "a measured one from the Crystallography Open Database"}, "values": {"refractive_index_at_long_wavelengths": 1.81, "electronic_permittivity": 3.29, "refractive_index_at_589_nm": 1.89, "refractive_index_at_589_nm_by_polarisation": {"along a": 1.83, "along b": 1.87, "along c": 1.96}, "birefringence_at_long_wavelengths": 0.121, "birefringence_at_589_nm": 0.13, "abbe_number": 11, "onset_of_direct_absorption_at_1_per_μm_eV": 2.84, "onset_above_band_gap_eV": 0.11, "onset_of_direct_absorption_at_10_per_μm_eV": 3.54, "direct_absorption_at_589_nm_per_μm": 0, "efficiency_of_an_ideal_solar_cell_0.5_μm_thick_by_direct_absorption_percent": 6.4}, "ground_state": {"method": "r²SCAN", "program": "dft", "energy_above_hull_meV_per_atom": 0, "magnetic_order": "none"}, "notes_on_the_results": {"notes": ["Every transition is moved up by 0.91 eV, which makes the least direct gap 2.78 eV, as in HSE06. The band gap in HSE06 is 2.73 eV, and without phonons nothing is absorbed between the two.", "The transition across r²SCAN's least direct gap, at Γ, is weak: its Kane energy 2|p|²/m is 0.65 eV, as a mean over polarisations (1.9 along a, 0.00 along b and 0.00 along c). The first transition at that point whose mean Kane energy is 1 eV or more lies 0.47 eV higher.", "Some polarisation reaches 1 per μm at 2.79 eV, and at 3.24 eV all of them do, a spread of 0.45 eV. By axis, it is first reached at 2.79 eV along a, 2.88 eV along b and 3.24 eV along c.", "Up to 10 eV, the mean ε₂, smoothed, has peaks of 1.8 at 4.8 eV, 3.0 at 7.8 eV and 2.4 at 8.7 eV.", "Sunlight (AM1.5G) offers 3.7 mA/cm² above the band gap of 2.73 eV, of which a film 500 nm thick on a mirror, with no reflection at its front, absorbs 2.9 by direct transitions. With only the radiative loss of a perfect absorber with that gap, a film's efficiency would be 6.4%.", "The remaining notes are on the crystal's structure and ground state.", "Learned potentials relaxed some other structures of this formula and put them higher, and DFT didn't calculate them, so one may still be lower."]}, "run_times": {"this_property": ["HSE06 single point with band energies (20 atoms, 24 k-points, bands at 4 k-points): 31 s on 16 vCPUs (Intel Xeon).", "r²SCAN single point with independent-particle optics, 2 runs (20 atoms, 48 k-points): 21 s (1 k-point for the optics, 32 empty bands) and 7.6 min (75 empty bands) on 4 vCPUs (AMD EPYC).", "Together these used 40 vCPU-minutes."]}}